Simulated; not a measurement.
{"formula": "Co3Ir", "space_group": "P-6m2", "property": "plasma frequency and Fermi velocity", "method": {"name": "r²SCAN", "program": "The DFT code and BoltzTraP2 26.3.1", "known_error": "In our tests on 28 metals, its plasma frequencies missed the measured ones by 13% in the median and were mostly too high, most of all in the magnets Fe and FeSn, at 1.7 and 2.6 times the measured."}, "notes": ["BoltzTraP2 interpolated the bands from 325 irreducible k-points. The sums over the Fermi surface are at 300 K, without spin–orbit coupling. The plasma frequency is Drude's, unscreened. All electrons are taken to have one mean free path λ, which isn't calculated. Correlations that make electrons heavier are left out.", "These are the figures of the magnetic order that is given, and can change much with that order.", "The remaining notes are on the crystal's structure and ground state.", "r²SCAN puts the magnetic metals Cr, Fe and Co too low in energy beside many of their compounds, so one that has been made can seem unstable, most of all where that element is among its competing phases.", "r²SCAN can give a metal moments that are too large, or that the real one lacks, and can choose the wrong order."], "caution": "The crystal's structure or ground state is in some doubt; see the notes after the results.", "structure": {"cell": {"a": 2.603, "c": 8.131}, "sites": [["Co", "1a", 0, 0, 0], ["Co", "2h", "1/3", "2/3", 0.2384], ["Ir", "1b", 0, 0, 0.5]], "relaxed_in": "r²SCAN", "starting_structure": "a calculated one from the Materials Project"}, "values": {"plasma_frequency_eV": 6.21, "rms_fermi_velocity_1e5_m_per_s": 4.67, "resistivity_times_mean_free_path_1e-16_ohm_m2": 7.43, "lowest_plasma_frequency_eV": 5.51, "highest_plasma_frequency_eV": 6.53, "resistivity_times_mean_free_path_along_best_axis_1e-16_ohm_m2": 7.28, "resistivity_times_mean_free_path_along_worst_axis_1e-16_ohm_m2": 7.73, "spin_polarisation_of_current_percent": 41}, "ground_state": {"method": "r²SCAN", "program": "dft", "energy_above_hull_meV_per_atom": 63, "magnetic_order": "ferromagnetic"}, "notes_on_the_results": {"notes": ["The plasma frequency is 6.53 eV in the ab plane and 5.51 along c, with a root mean square of 6.21.", "The resistivity times λ is 7.28 × 10⁻¹⁶ Ω m² in the ab plane and 7.73 along c, with a harmonic mean of 7.43.", "The mean plasma frequency is 5.20 eV for the majority spin and 3.38 eV for the minority spin, which add in squares. In these sums the two spins have 0.23 and 0.58 states per eV and atom, with root-mean-square velocities of 7.38 and 3.00 × 10⁵ m/s. With one relaxation time, the current's spin polarisation is 41%, in favour of the majority spin.", "The remaining notes are on the crystal's structure and ground state.", "Another structure of this formula, one built by analogy with a form of Mn₃Ir, in space group P6_3/mmc, lies 47 meV per atom below the crystal."]}, "run_times": {"this_property": ["r²SCAN single point with band energies (4 atoms, 5,000 k-points, bands at 148 k-points, spin-polarised): 1.7 min on 4 vCPUs (Intel Xeon).", "r²SCAN single point with band energies, 2 runs (4 atoms, 5,000 k-points, spin-polarised): 15 s (bands at 325 k-points) and 19 s (bands at 320 k-points) on 16 vCPUs (AMD EPYC).", "BoltzTraP2, band interpolation and Boltzmann transport, 2 runs (4 atoms, 15 bands): 34 s (148 irreducible k-points) and 38 s (325 irreducible k-points) on 4 vCPUs (AMD EPYC).", "Together these used 21 vCPU-minutes."]}}